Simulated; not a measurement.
{"formula": "KCoZnH6", "space_group": "P312", "property": "Bader charges", "method": {"name": "r²SCAN, with Bader's analysis of the density", "program": "our DFT code", "known_error": "In our tests on over 100 crystals, our DFT code's and VASP's mean charges of an element differed by 0.01 e in the median, and by about 0.3 e at most, in perchlorates, where our DFT code's match a calculation with all the electrons."}, "notes": ["A Bader charge is not an oxidation state: in a salt it's usually smaller, and in an alloy it also counts how the atoms share the space.", "Our own script averages the atoms' charges, and gives any maximum of the density on a bond between two like atoms of a non-metal or metalloid to those atoms.", "The remaining notes are on the crystal's structure and ground state.", "The gap in r²SCAN is typically 20 to 30% too narrow, by our tests."], "values": {"mean_charges_e": {"K": 0.84, "Co": 0.48, "Zn": 0.92, "H": -0.37}, "mean_basin_volumes_Å3": {"K": 21.7, "Co": 11.4, "Zn": 12.5, "H": 8.2}}, "structure": {"cell": {"a": 4.441, "c": 5.615}, "sites": [["K", "1a", 0, 0, 0], ["Co", "1d", "1/3", "2/3", 0.5], ["Zn", "1f", "2/3", "1/3", 0.5], ["H", "6l", 0.0515, 0.4004, 0.3339]], "relaxed_in": "r²SCAN", "starting_structure": "a calculated one from the Alexandria database"}, "ground_state": {"method": "r²SCAN", "program": "our DFT code", "energy_above_hull_meV_per_atom": 0, "magnetic_order": "none"}, "run_times": {"this_property": ["Our DFT code, r²SCAN single point with Bader charges (9 atoms, 567 k-points): 25 s on 4 vCPUs (Intel Xeon)."]}}